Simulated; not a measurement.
{"formula": "SrScMg2", "space_group": "P4/mmm", "property": "plasma frequency and Fermi velocity", "method": {"name": "r²SCAN", "program": "The DFT code and BoltzTraP2 26.3.1", "known_error": "In our tests on 28 metals, its plasma frequencies missed the measured ones by 13% in the median and were mostly too high, most of all in the magnets Fe and FeSn, at 1.7 and 2.6 times the measured."}, "notes": ["BoltzTraP2 interpolated the bands from 405 irreducible k-points. The sums over the Fermi surface are at 300 K, without spin–orbit coupling. The plasma frequency is Drude's, unscreened. All electrons are taken to have one mean free path λ, which isn't calculated. Correlations that make electrons heavier are left out.", "These are the figures of the magnetic order that is given, and can change much with that order."], "caution": "The crystal's structure or ground state is in some doubt; see the notes after the results.", "structure": {"cell": {"a": 3.823, "c": 8.03}, "sites": [["Sr", "1a", 0, 0, 0], ["Sc", "1b", 0, 0, 0.5], ["Mg", "2h", 0.5, 0.5, 0.2975]], "relaxed_in": "r²SCAN", "starting_structure": "a calculated one from the Alexandria database"}, "values": {"plasma_frequency_eV": 3.79, "rms_fermi_velocity_1e5_m_per_s": 4.31, "resistivity_times_mean_free_path_1e-16_ohm_m2": 15.3, "lowest_plasma_frequency_eV": 2.88, "highest_plasma_frequency_eV": 4.17, "resistivity_times_mean_free_path_along_best_axis_1e-16_ohm_m2": 13.0, "resistivity_times_mean_free_path_along_worst_axis_1e-16_ohm_m2": 24.1, "spin_polarisation_of_current_percent": -16}, "ground_state": {"method": "r²SCAN", "program": "dft", "energy_above_hull_meV_per_atom": 87, "magnetic_order": "ferromagnetic", "kind_of_order_is_decided_in_this_method": false}, "notes_on_the_results": {"notes": ["The plasma frequency is 4.17 eV in the ab plane and 2.88 along c, with a root mean square of 3.79.", "The resistivity times λ is 13.0 × 10⁻¹⁶ Ω m² in the ab plane and 24.1 along c, with a harmonic mean of 15.3.", "The mean plasma frequency is 2.46 eV for the majority spin and 2.89 eV for the minority spin, which add in squares. In these sums the two spins have 0.39 and 0.48 states per eV and atom, with root-mean-square velocities of 4.16 and 4.44 × 10⁵ m/s. With one relaxation time, the current's spin polarisation is 16%, in favour of the minority spin.", "The remaining notes are on the crystal's structure and ground state.", "The magnetic order is undecided, since the lowest states are too close to rank with confidence. DFT often gives a metal weak moments that the real one lacks, so this one's may not be real."]}, "run_times": {"this_property": ["r²SCAN single point with band energies, 5 runs (4 atoms, 1,944 k-points, spin-polarised): from 14 s (bands at 72 k-points) to 25 s (bands at 320 k-points) on 16 vCPUs (Intel Xeon), summing to 1.7 min.", "BoltzTraP2, band interpolation and Boltzmann transport, 3 runs (4 atoms, 10 bands): from 7 s (72 irreducible k-points) to 10 s (405 irreducible k-points) on 4 vCPUs (AMD EPYC), summing to 25 s.", "Together these used 29 vCPU-minutes."]}}